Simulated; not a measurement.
{"formula": "Ba3Pd3Sn2", "space_group": "Pnma", "property": "electric field gradients and quadrupole couplings", "method": {"name": "r²SCAN", "program": "our DFT code", "known_error": "In our tests on 74 crystals, 83 quadrupole couplings of various elements lay typically 10% from the measured ones, and within 25% four times in five, though small ones can be far off."}, "notes": ["The gradients are for atoms at rest. Vzz is the tensor's principal value of largest size. A coupling is the size of eQVzz/h, for the isotope's tabulated quadrupole moment Q (Stone, IAEA, INDC(NDS)-0833, 2021). A site's number counts its element's sites in the structure's order.", "Spin–orbit coupling is left out, which can move the gradients at and beside Sn. In our tests it moved some heavy elements' by next to nothing, and Bi's in Bi₂Se₃ by over half."], "caution": "Some of these results are doubtful; see the notes after them.", "values": {"sites": {"Ba1": {"Vzz_1e21_V_per_m2": 13.3, "asymmetry": 0.63, "Vzz_axis": "at 84° to its shortest bond (to Pd)", "isotope": "137Ba", "quadrupole_coupling_size_MHz": 75.7, "highest_NQR_line_MHz": 40.3}, "Ba2": {"Vzz_1e21_V_per_m2": -8.41, "asymmetry": 0.95, "Vzz_axis": "at 40° to its shortest bond (to Pd)", "isotope": "137Ba", "quadrupole_coupling_size_MHz": 48.0, "highest_NQR_line_MHz": 27.3}, "Pd1": {"Vzz_1e21_V_per_m2": -14.6, "asymmetry": 0.74, "isotope": "105Pd", "quadrupole_coupling_size_MHz": 234, "highest_NQR_line_MHz": 64.6}, "Pd2": {"Vzz_1e21_V_per_m2": 13.3, "asymmetry": 0.55, "isotope": "105Pd", "quadrupole_coupling_size_MHz": 213, "highest_NQR_line_MHz": 60.7}, "Sn": {"Vzz_1e21_V_per_m2": -8.16, "asymmetry": 0.69}}}, "structure": {"cell": {"a": 8.649, "b": 16.049, "c": 6.941}, "sites": [["Ba", "4c", 0.1246, 0.25, 0.1211], ["Ba", "8d", 0.0158, 0.6041, 0.3498], ["Pd", "4c", 0.2858, 0.25, 0.5323], ["Pd", "8d", 0.1268, 0.0411, 0.1034], ["Sn", "8d", 0.1706, 0.5899, 0.8673]], "relaxed_in": "r²SCAN", "starting_structure": "a calculated one from the Alexandria database"}, "ground_state": {"method": "r²SCAN", "program": "our DFT code", "energy_above_hull_meV_per_atom": 26, "magnetic_order": "none"}, "notes_on_the_results": {"notes": ["The gradient at Pd1 and Pd2 is what is left of large parts that cancel. In our repeats of gradients over 0.3 × 10²¹ V/m² that passed our other checks, our DFT code's and VASP's sizes differed by over a quarter at 3 of 36 sites of Pd and 12 of 55 of Pt.", "At Pd1, Pd2 and Sn, a coarser mesh of k-points may change the gradient by up to a quarter, or by 0.04 × 10²¹ V/m² where it is small.", "Where the asymmetry is near 1, Vzz's sign and axis say little."]}, "run_times": {"this_property": ["Our DFT code, r²SCAN single point with electric field gradients, 2 runs (32 atoms): 53 s (60 k-points) and 1.9 min (120 k-points) on 16 vCPUs (Intel Xeon)."]}}